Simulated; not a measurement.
{"formula": "Ba2Ag3Au", "space_group": "Fmmm", "property": "plasma frequency and Fermi velocity", "method": {"name": "r²SCAN", "program": "The DFT code and BoltzTraP2 26.3.1", "known_error": "In our tests on 28 metals, its plasma frequencies missed the measured ones by 13% in the median and were mostly too high, most of all in the magnets Fe and FeSn, at 1.7 and 2.6 times the measured."}, "notes": ["BoltzTraP2 interpolated the bands from 704 irreducible k-points. The sums over the Fermi surface are at 300 K, without spin–orbit coupling. The plasma frequency is Drude's, unscreened. All electrons are taken to have one mean free path λ, which isn't calculated. Correlations that make electrons heavier are left out."], "values": {"plasma_frequency_eV": 3.87, "rms_fermi_velocity_1e5_m_per_s": 7.28, "resistivity_times_mean_free_path_1e-16_ohm_m2": 24.7, "lowest_plasma_frequency_eV": 3.19, "highest_plasma_frequency_eV": 4.23, "resistivity_times_mean_free_path_along_best_axis_1e-16_ohm_m2": 21.1, "resistivity_times_mean_free_path_along_worst_axis_1e-16_ohm_m2": 35.3}, "structure": {"cell": {"a": 8.675, "b": 9.678, "c": 16.772}, "sites": [["Ba", "8f", 0.25, 0.25, 0.25], ["Ba", "8g", 0.2466, 0, 0], ["Ag", "8i", 0, 0, 0.3342], ["Ag", "16m", 0, 0.2483, 0.417], ["Au", "8i", 0, 0, 0.1669]], "relaxed_in": "r²SCAN", "starting_structure": "a calculated one from the Alexandria database"}, "ground_state": {"method": "r²SCAN", "program": "dft", "energy_above_hull_meV_per_atom": 0, "magnetic_order": "none"}, "notes_on_the_results": {"notes": ["The plasma frequency is 4.23 eV along c, 4.11 along b and 3.19 along a, with a root mean square of 3.87. On their own k-mesh, these sums have 0.32 states per eV and atom at the Fermi level.", "The resistivity times λ is 21.1 × 10⁻¹⁶ Ω m² along c, 21.8 along b and 35.3 along a, with a harmonic mean of 24.7."]}, "run_times": {"this_property": ["r²SCAN single point with band energies, 7 runs (12 atoms, 128 k-points): from 9 s (bands at 50 k-points) to 39 s (bands at 704 k-points) on 16 vCPUs (AMD EPYC), summing to 3.2 min.", "BoltzTraP2, band interpolation and Boltzmann transport, 4 runs (12 atoms, 6 bands): from 5 s (50 irreducible k-points) to 6 s (704 irreducible k-points) on 4 vCPUs (AMD EPYC), summing to 21 s.", "Together these used 52 vCPU-minutes."]}}